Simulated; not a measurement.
{"formula": "UO2Cl2·H2O", "space_group": "P2_1/m", "property": "spin–orbit splittings at the band edges", "method": {"name": "r²SCAN with spin–orbit coupling", "program": "dft", "known_error": "In our tests on 11 semiconductors with no atom heavier than tellurium, r²SCAN's split-off energies were typically 5% under the measured ones (in Carrier and Wei, arXiv:cond-mat/0403409), while its gaps are usually too narrow, and its spin splittings have had only one test against measurement (Sakano et al., arXiv:1205.3005)."}, "notes": ["The bands, and so the gap, were made self-consistent with spin–orbit coupling, with no atom moved.", "The crystal has an inversion, which with time reversal keeps every level twofold, so no band's spins are split.", "Coordinates of k are in the reciprocal axes of the conventional cell.", "The remaining notes are on the crystal's structure and ground state.", "Where empty 5f levels set the gap, that in r²SCAN+rVV10 can be far narrower than a hybrid functional's, and we haven't tested it against measurement.", "With spin–orbit coupling a gap in r²SCAN+rVV10 is usually too narrow, so it needn't be nearer the real one than the gap without."], "structure": {"cell": {"a": 5.359, "b": 8.633, "c": 5.882, "beta": 99.22}, "sites": [["U", "2e", 0.0642, 0.25, 0.0969], ["O", "2e", 0.3237, 0.25, 0.9499], ["O", "2e", 0.338, 0.25, 0.4729], ["O", "2e", 0.8043, 0.25, 0.243], ["H", "4f", 0.4259, 0.1609, 0.5469], ["Cl", "4f", 0.1868, 0.5522, 0.2435]], "relaxed_in": "r²SCAN+rVV10", "starting_structure": "a calculated one from the Materials Project"}, "values": {"r²SCAN_gap_without_the_coupling_eV": 2.45, "r²SCAN_gap_with_the_coupling_eV": 2.02, "valence_top_at": "zone-boundary point k = (0.5, 0, −0.5)", "conduction_bottom_at": "zone-boundary point k = (0.5, 0, −0.5)", "valence_spin_splitting_meV": 0, "valence_spin_splitting_coefficient_α_eV_Å": 0, "conduction_spin_splitting_meV": 0, "conduction_spin_splitting_coefficient_α_eV_Å": 0}, "ground_state": {"method": "r²SCAN+rVV10", "program": "dft", "energy_above_hull_meV_per_atom": 6, "magnetic_order": "none"}, "notes_on_the_results": {"notes": ["Without the coupling, the conduction edge at Γ has three levels within 154 meV. With it, the second pair of levels there lies 260 meV higher than the first, and the third 349 meV higher. The closest fit to one threefold level has a split-off energy of 285 meV. That doesn't count as a value, since they may be unrelated f levels of U.", "Without the coupling, the valence edge isn't a threefold level that lies clear of the other bands, so it gets no split-off energy."]}, "run_times": {"this_property": ["r²SCAN single point (16 atoms, 40 k-points): 8 s on 4 vCPUs (Intel Xeon).", "r²SCAN single point (16 atoms, 150 k-points): 11 s on 16 vCPUs (Intel Xeon).", "r²SCAN single point with band energies (16 atoms, 40 k-points, bands at 101 k-points): 15 s on 16 vCPUs (Intel Xeon).", "r²SCAN single point with band energies (16 atoms, 40 k-points, bands at 37 k-points): 17 s on 4 vCPUs (Intel Xeon).", "r²SCAN+SOC single point with band energies (16 atoms, 40 k-points, with a search for the band edges over many further k-points): 19 s on 16 vCPUs (Intel Xeon).", "Together these used 14 vCPU-minutes."]}}